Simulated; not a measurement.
{"formula": "Y5AuAl4", "space_group": "P4/mmm", "property": "orbital make-up of the electronic states", "method": {"name": "r²SCAN, with Löwdin's projections of the states", "program": "our DFT code", "known_error": "In our tests on 61 crystals, our DFT code and VASP agreed within 0.05 eV on a centre and 1 point on a share nine times in ten, but another choice of orbitals often changes a share by 10 to 60% of itself, and typically moves a centre by 0.1 eV, or by 0.3 for an early metal's d and 0.7 for a metal's p."}, "notes": ["Our DFT code projects the states on free atoms' orbitals, made orthogonal by Löwdin's method, and our own script averages over energy, so counts and shares are approximate.", "A shell's centre is the mean energy of the middle 80% of its filled states, over all its element's atoms, and its marks are the means around their 10% and 90% points. Its count includes its share of the bonds, so a formally empty shell has one too.", "Energies are from the Fermi level, and states are counted down to −12 eV, or −17 for Y 4d and Al 3p. A shell may have gaps between its marks, so its centre is a mean and needn't be a level. Weight in a distant band can pull a mark far out, and the centre too.", "Densities of states are of both spins, and are converged to about 5%, except beside narrow peaks and in dips. Those at the Fermi level are averaged over about 0.1 eV, so beside a steep edge they take in its tail.", "The rest of the states lies in shells that aren't named, such as most elements' outer s, or in no orbital, as between the atoms. Most metals' empty p shells aren't projected on, so their neighbours' counts and shares take in part of that weight.", "The d shell of Y is wide enough to take in part of the neighbours' states, so its weight in the filled states and at the Fermi level can be too high.", "These states are calculated without spin–orbit coupling, which would split Au 5d."], "structure": {"cell": {"a": 3.61, "c": 17.965}, "sites": [["Y", "1a", 0, 0, 0], ["Y", "2g", 0, 0, 0.1998], ["Y", "2g", 0, 0, 0.4023], ["Au", "1d", 0.5, 0.5, 0.5], ["Al", "2h", 0.5, 0.5, 0.0994], ["Al", "2h", 0.5, 0.5, 0.2991]], "relaxed_in": "r²SCAN", "starting_structure": "a calculated one from the Alexandria database"}, "values": {"filled_shells": {"Y 4d": {"electrons_per_atom": 2.2, "centre_eV": -2.3, "lower_mark_eV": -5.4, "upper_mark_eV": -0.4}, "Au 5d": {"electrons_per_atom": 9.6, "centre_eV": -5.12, "lower_mark_eV": -5.7, "upper_mark_eV": -4.3}, "Al 3p": {"electrons_per_atom": 2.2, "centre_eV": -2.28, "lower_mark_eV": -5.1, "upper_mark_eV": -0.8}}, "states_at_the_fermi_level_per_eV_per_atom": 0.49, "mean_states_per_eV_per_atom_in_ranges_from_the_fermi_level": {"−1.5 to 0 eV": 0.52, "−0.3 to 0 eV": 0.39, "0 to 0.3 eV": 0.59, "0 to 1.5 eV": 0.96}, "shares_at_the_fermi_level_percent": {"Y 4d": 64, "Al 3p": 19, "Au 5d": 4, "the rest": 14}, "states_at_the_fermi_level_per_eV_per_atom_of_its_element": {"Y 4d": 0.63, "Au 5d": 0.17, "Al 3p": 0.23}}, "ground_state": {"method": "r²SCAN", "program": "our DFT code", "energy_above_hull_meV_per_atom": 53, "magnetic_order": "none"}, "notes_on_the_results": {"notes": ["Within 1.5 eV of the Fermi level the density of states, per eV and atom and averaged over about 0.1 eV, is highest (1.40) at +1.05 eV. Within 1.5 eV of the Fermi level it is lowest (0.38) at −0.20 eV."]}, "run_times": {"this_property": ["Our DFT code, r²SCAN single point with density of states (10 atoms, 300 k-points, 1,296-point k-mesh for the density of states): 18 s on 16 vCPUs (AMD EPYC)."]}}